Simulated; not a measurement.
{"material": "amorphous Si₇₃B₂₇ oxide", "family": "silicate glasses and oxynitrides", "design": {"base": "Si", "second": "B", "second_percent": 27, "third": null, "third_percent": 0, "fourth": null, "fourth_percent": 0, "nitrogen": 0}, "nominal_atomic_percent": {"B": 9.42, "O": 65.1, "Si": 25.48}, "method": "The learned potential PET-MAD-S 1.6 cooled 6 melts of about 102 atoms (starting temperature 4200 to 4500 K) at 120 K/ps, with its pressure corrected to DFT's, to 45% of their starting temperature, and then to 300 K in a few ps. r²SCAN+rVV10 then relaxed each glass's atoms and volume at 0 K. Springs kept the hot anions from pairing. So fast a quench leaves more disorder than a real glass has, and the composition may really crystallise or unmix. VASP then calculated the cells in r²SCAN+rVV10 at one k-point, without spin. A cell counts as relaxed if no force is over 0.15 eV/Å. A learned potential proposes how the ions follow a strain or a field, and directions in which it slides are pinned. That can leave one cell's modulus a fifth too high. The moduli are Voigt's averages, an upper bound. Neighbours are counted within 1.32 times the cation's usual distance to its three nearest anions, and their means are over the cations. The mean bond length averages each kind of bond's median. The formation energy is from the elements' crystals and molecules, whose runs had their own cutoff and k-meshes, with no correction. The electrons' responses are plain r²SCAN's. The spectrum is of independent electrons on a finer mesh, with the empty bands raised by HSE06's shift. Tauc's line is fitted where α is 30,000 to 200,000 per cm, and no gap is given where it ends well below the cells' lowest transitions. The index is at 633 nm, from ε∞ in a finite field, with that spectrum's dispersion.", "check_against_measurements": {"summary": "Against measurements on dense films and bulk glasses of oxides and oxynitrides, this method's mean error, and its root-mean-square error in a change, were: density 1% low and 5% (45 cases); Young's modulus 18% low and 21% (29 cases); index 1% high and 3% (34 cases); dielectric constant κ 3% low and 37% (76 cases); Tauc gap 13% low and 23% (31 cases, and 1 with no value). Over amorphous materials of all sorts, they were 1% high and 2% for 50 bond lengths, and 1% high and 13% for 53 coordination numbers. No formation energy or thermal conductivity was compared.", "properties": {"density": {"bar": "met", "least_change_taken_as_resolved": "12%"}, "Young's modulus": {"bar": "missed, with an error in a change of 21% (23% among films), against a bar of 11% and 64% for predicting no change", "least_change_taken_as_resolved": "26%"}, "refractive index": {"bar": "missed, with an error in a change of 4.1% among films, against a bar of 3.5% and 19% for predicting no change", "least_change_taken_as_resolved": "7%"}, "dielectric constant κ": {"bar": "missed, with an error in a change of 37% (45% among films), against a bar of 15% and 90% for predicting no change", "least_change_taken_as_resolved": "57%"}, "Tauc gap": {"bar": "missed, with an error in a change of 23%, against a bar of 9% and 39% for predicting no change", "least_change_taken_as_resolved": "26%"}, "mean bond length": {"bar": "missed, with an error in a change of 2.7% among films, against a bar of 2% and 22% for predicting no change", "least_change_taken_as_resolved": "4%"}, "mean coordination number": {"bar": "missed, with an error in a change of 13% (15% among films), against a bar of 10% and 69% for predicting no change", "least_change_taken_as_resolved": "17%"}}}, "density_g_per_cm3": {"mean": 2.086, "standard_error": 0.037, "cells": 6}, "youngs_modulus_gpa": {"mean": 47.369, "standard_error": 2.95, "cells": 6}, "refractive_index": {"mean": 1.458, "standard_error": 0.011, "cells": 4}, "static_dielectric_constant": {"mean": 3.624, "standard_error": 0.099, "cells": 4}, "tauc_gap_ev": {"mean": 8.101, "standard_error": 0.09, "cells": 4}, "mean_coordination": {"mean": 3.718, "standard_error": 0.006, "cells": 6}, "mean_bond_length_angstrom": {"mean": 1.565, "standard_error": 0.002, "cells": 6}, "formation_energy_ev_per_atom": {"mean": -2.851, "standard_error": 0.007, "cells": 6}, "reuss_lower_bound_on_youngs_modulus_gpa": 38.888, "neighbours": {"B": {"O": {"number": 2.966, "median_distance_angstrom": 1.367}}, "O": {"B": {"number": 0.433, "median_distance_angstrom": 1.367}, "Si": {"number": 1.562, "median_distance_angstrom": 1.62}}, "Si": {"O": {"number": 4.0, "median_distance_angstrom": 1.62}}}, "spectrum": {"note": "Near and below the gap it includes the defect states that so fast a quench leaves.", "photon_energy_ev": [7.1, 7.6, 8.1, 8.6, 9.1, 9.6, 10.1, 10.6, 11.1], "epsilon_2": [0.001, 0.008, 0.032, 0.105, 0.326, 0.754, 1.116, 1.394, 1.616]}, "notes_on_the_results": {"remarks": ["HSE06's highest filled and lowest empty levels at Γ, which may be a defect's, lie 7.27, 7.04, 7.06, 7.27 eV apart in the cells. It puts the six levels on each side of the gap 1.14 eV further apart, on average, than r²SCAN does.", "Tauc's line is fitted to the cells' mean r²SCAN spectrum of independent electrons, raised by that much, where α is 30,000 to 200,000 cm⁻¹. α first reaches 10,000 cm⁻¹ at 8.20 eV and 100,000 cm⁻¹ at 9.20 eV.", "The cells' own indices are 1.468, 1.452, 1.482, 1.430, and those cells' mean density is 2.113 g/cm³."]}, "run_times": ["melt and quench on the learned potential PET-MAD-S 1.6 (with VASP's single points, to correct its pressure) (103 atoms): 7,369 s on 4 vCPUs (AMD EPYC).", "r²SCAN+rVV10 relaxation in VASP, 6 runs (98 to 103 atoms): 267 to 592 s each on 16 vCPUs (AMD EPYC, Intel Xeon).", "r²SCAN response to a field in VASP, 4 runs (98 to 103 atoms): 655 to 1,531 s each on 16 vCPUs (AMD EPYC, Intel Xeon).", "r²SCAN response to a field in VASP (again, by damped steps, as the Born charges had missed their sum rule), 3 runs (98 to 103 atoms): 1,503 to 2,003 s each on 16 vCPUs (AMD EPYC, Intel Xeon).", "r²SCAN+rVV10 force constants in VASP, 4 runs (98 to 103 atoms): 392 to 739 s each on 16 vCPUs (AMD EPYC, Intel Xeon).", "r²SCAN+rVV10 elastic constants in VASP, 6 runs (98 to 103 atoms): 740 to 1,042 s each on 16 vCPUs (AMD EPYC, Intel Xeon).", "HSE06 levels in VASP, 4 runs (98 to 103 atoms): 130 to 225 s each on 16 vCPUs (AMD EPYC).", "r²SCAN optical spectrum in VASP, 4 runs (98 to 103 atoms): 430 to 717 s each on 16 vCPUs (AMD EPYC, Intel Xeon).", "melt and quench on the learned potential PET-MAD-S 1.6, 5 runs (98 to 103 atoms): 2,999 to 7,600 s each on 4 vCPUs (AMD EPYC, Intel Xeon)."]}